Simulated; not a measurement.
{"formula": "Na3NiCr2S6", "space_group": "C2/m", "property": "relaxed structure and formation energy", "method": {"name": "r²SCAN", "program": "dft", "known_error": "On compounds other than oxides and halides in our tests, it missed measured formation enthalpies by 0.06 eV per atom and volumes by 1.6% on average. Its competing phases and elements may have used any of our builds. Put on one zero, their energies agreed within 0.13 meV per atom in nine of ten, but about one magnetic run in fifty ended in another state."}, "notes": ["A learned potential took the relaxation's first steps, and DFT finished it. No distortion of lower symmetry was looked for, except any that an order of spins or orbitals brings, so the crystal may be unstable against one.", "The hull is built from a list of measured and predicted phases of these elements, in the same method. Most of those were relaxed by a learned potential and then loosely by DFT, which in a few left the potential's cell as it was.", "In our tests the cohesive energies of 22 transition metals missed by 0.4 eV per atom on average, and a compound carries its elements' errors in proportion.", "A label such as Na1 counts that element's sites, in the structure's order.", "Our list of phases has no other structure of this formula, so none was compared.", "Its gap is called direct or indirect in the zone of the magnetic cell, which is twice as large as the crystal's primitive cell and folds its bands.", "r²SCAN's large moments can open a gap in a chalcogenide or pnictide of Fe, Co or Ni that is really a metal, as FeSe is, though a real gap may also be over twice as wide.", "r²SCAN can choose the wrong magnetic order, or give one to a crystal that really has none."], "values": {"formation_energy_eV_per_atom": -1.075, "energy_above_hull_meV_per_atom": 28, "cohesive_energy_eV_per_atom": 3.79, "band_gap_eV": 0.29, "gap_is_direct": false, "least_direct_gap_eV": 0.33, "density_g_per_cm3": 3.35, "volume_Å3_per_atom": 17.49, "magnetic_order": "antiferromagnetic", "kind_of_order_is_decided_in_this_method": true, "net_moment_μB_per_formula_unit": 0.0, "dimensions_of_bonding": 3, "is_polar": false, "nearest_neighbours_Å": {"Ni–S": 2.29, "Cr–S": 2.41, "Na–S": 2.78}, "neighbours": {"Na1": "6 S (4 at 2.80 and 2 at 2.91 Å) [NaS₆ octahedron, angles 78 to 102°]", "Na2": "6 S (2 at 2.78, 2 at 2.82 and 2 at 2.85 Å) [NaS₆ octahedron, angles 76 to 104°]", "Ni": "6 S (2 at 2.29 and 4 at 2.43 Å) [NiS₆ octahedron, angles 86 to 94°]", "Cr": "6 S (2 at 2.41, 2 at 2.42 and 2 at 2.44 Å) [CrS₆ octahedron, angles 83 to 96°]", "S1": "1 Ni at 2.29 Å, 2 Cr at 2.44 Å and 3 Na (2 at 2.85 and 1 at 2.91 Å)", "S2": "2 Cr at 2.41 and 2.42 Å, 1 Ni at 2.43 Å and 3 Na (1 at 2.78, 1 at 2.80 and 1 at 2.82 Å)"}, "shortest_distances_of_other_pairs_Å": {"Cr–Cr": 3.5, "Na–Na": 3.53, "Ni–Cr": 3.54, "Na–Cr": 3.8, "Na–Ni": 3.81}, "lowest_mixture_of_other_formulas": [{"formula": "NaCrS2", "space_group": "R-3m", "share_of_atoms": 0.667, "formation_energy_eV_per_atom": -1.269, "structure_is_from": "the Materials Project"}, {"formula": "Ni3S4", "space_group": "Fd-3m", "share_of_atoms": 0.146, "formation_energy_eV_per_atom": -0.484, "structure_is_from": "the Materials Project"}, {"formula": "Na2S", "space_group": "Fm-3m", "share_of_atoms": 0.125, "formation_energy_eV_per_atom": -1.274, "structure_is_from": "the Materials Project"}, {"formula": "NiS2", "space_group": "Pa-3", "share_of_atoms": 0.062, "formation_energy_eV_per_atom": -0.429, "structure_is_from": "the Materials Project"}], "energy_above_that_mixture_meV_per_atom": 28}, "structure": {"cell": {"a": 6.085, "b": 10.705, "c": 6.745, "beta": 107.19}, "sites": [["Na", "2a", 0, 0, 0], ["Na", "4g", 0, 0.3336, 0], ["Ni", "2d", 0, 0.5, 0.5], ["Cr", "4h", 0, 0.1694, 0.5], ["S", "4i", 0.2426, 0, 0.688], ["S", "8j", 0.2342, 0.3345, 0.7025]], "relaxed_in": "r²SCAN", "before_relaxation": {"source": "a calculated one from the Alexandria database", "space_group": "C2/m", "cell": {"a": 6.159, "b": 10.686, "c": 6.796, "beta": 107.62}, "sites": [["Na", "2a", 0, 0, 0], ["Na", "4g", 0, 0.3336, 0], ["Ni", "2d", 0, 0.5, 0.5], ["Cr", "4h", 0, 0.1667, 0.5], ["S", "4i", 0.2367, 0, 0.6937], ["S", "8j", 0.2297, 0.3353, 0.6956]]}}, "notes_on_the_results": {"notes": ["Through its 6 S, each Na shares edges with 6 Na, 2 Ni and 4 Cr, and corners with 2 Ni and 4 Cr. Through its 6 S, Ni shares edges with 6 Na and 6 Cr, and corners with 6 Na. Through its 6 S, Cr shares edges with 6 Na, 3 Ni and 3 Cr, and corners with 6 Na.", "The formation energy is relative to bcc Na, ferromagnetic fcc Ni, antiferromagnetic bcc Cr and orthorhombic S₈."]}, "run_times": {"relaxation_and_ground_state": ["The learned potential PET-OMat, first guess at the structure, which DFT may not use (12 atoms): 9 s on 4 vCPUs (AMD EPYC).", "r²SCAN single point, 2 runs (12 atoms): 14 s (160 k-points, light settings) and 15 s (48 k-points, spin-polarised) on 4 vCPUs (Intel Xeon).", "r²SCAN single point, 20 runs (spin-polarised): from 11 s (12 atoms, 160 k-points, light settings) to 47 s (24 atoms, 256 k-points) on 16 vCPUs (Intel Xeon), summing to 7.1 min.", "r²SCAN relaxation, 3 runs (spin-polarised): from 20 s (24 atoms, 48 k-points, 8 steps) to 39 s (12 atoms, 192 k-points, 8 steps) on 16 vCPUs (Intel Xeon), summing to 81 s.", "r²SCAN single point with band energies, 2 runs (24 atoms, 256 k-points, spin-polarised): 45 s (bands at 18 k-points) and 59 s (bands at 104 k-points) on 16 vCPUs (Intel Xeon).", "Together these used 2.8 vCPU-hours."]}}